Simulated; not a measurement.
{"formula": "RhPdP", "space_group": "P4/nmm", "property": "optical response and colour of a metal", "method": {"name": "r²SCAN", "program": "dft", "known_error": "In our tests on 21 metals, its reflectance near 633 nm missed the measured one by 4 percentage points in the median, but by 19 to 28 in copper, TiN and AuAl₂, and in an earlier test by 38 in VN."}, "notes": ["The spectrum is that of independent particles, without local fields or spin–orbit coupling. The free electrons' damping isn't calculated, but taken as 0.1 eV. The transitions between bands are smeared by 0.1 eV, and their lifetimes, which would smooth peaks and dips, are left out.", "A reflectance is a flat surface's at normal incidence, and the colour is that of its mirror reflection in daylight. They and ε are means over polarisations. The film is free-standing and has that mean ε, and the sunlight is AM1.5G. The sphere is far smaller than the wavelength, and a value for a range is a mean over photon energy.", "The lowest plasmon is taken as the first energy at which ε₁ rises through zero with an ε₂ under 2, or under 5 if that zero is sharp. The strongest peak of energy loss can lie far higher. Over 8 eV ε₁ often grazes zero, so the plasmon can be many eV wide, and another zero could have counted. Its energy hasn't been tested against measurement."], "caution": "The crystal's structure or ground state is in some doubt; see the notes after the results.", "values": {"unscreened_plasma_energy_of_free_electrons_eV": 2.96, "least_unscreened_plasma_energy_over_polarisations_eV": 2.89, "polarisation_of_plasmon_and_onset": "none, as they are those of the mean ε", "lowest_plasmon_eV": 19.93, "interband_onset_eV": null, "reflectance_percent": {"450 nm": 45, "550 nm": 48, "633 nm": 50, "650 nm": 49}, "permittivity_at_633_nm": {"ε1": 4.9, "ε2": 21}, "interband_ε2": {"0.5 eV": 26, "0.75 eV": 27, "1 eV": 27, "1.25 eV": 28, "1.5 eV": 24, "2 eV": 21, "3 eV": 14, "5 eV": 8.0}, "colour_CIELAB": {"L*": 75, "a*": 2, "b*": 4, "C*": 4}, "sunlight_absorbed_by_an_opaque_piece_percent": 49, "daylight_through_a_10_nm_film_percent": 27, "width_of_hyperbolic_range_eV": 0.0, "absorption_of_a_small_sphere_in_water_um2_per_um3": {"400 to 700 nm": 13, "700 to 1350 nm": 4.9}, "mean_interband_ε2_from_800_to_2500_nm": 27}, "structure": {"origin_choice": 2, "cell": {"a": 3.816, "c": 5.926}, "sites": [["Rh", "2a", 0.75, 0.25, 0], ["Pd", "2c", 0.25, 0.25, 0.39], ["P", "2c", 0.25, 0.25, 0.7701]], "relaxed_in": "r²SCAN", "starting_structure": "a guess, made by putting other elements into another crystal's structure, and relaxing or resizing it with learned potentials"}, "ground_state": {"method": "r²SCAN", "program": "dft", "energy_above_hull_meV_per_atom": 13, "magnetic_order": "none"}, "notes_on_the_results": {"notes": ["The free electrons' plasma energy is 2.96 eV (3.0 across c and 2.9 along c). The mean ε₁ first rises through zero at 0.47 eV, but with an ε₂ of 34 that is too damped to count as a plasmon. The lowest zero that is sharp, or has little loss, is the plasmon at 19.93 eV.", "Up to 8 eV, the mean ε₂ of the transitions between bands has local peaks of 29 at 1.3 eV and 15 at 3.9 eV. It is already over 1 at 0.3 eV, the lowest energy that is looked at, so no onset is given. A clear window, in which it stays under 1 just above the plasmon, is looked for only where the plasmon lies under 5 eV.", "At 633 nm, by axis, ε is 5.9 + 15i across c and 3.0 + 32i along c. Depending on the polarisation, it reflects 45% across c and 60% along c, a contrast of 15 points.", "The absorption of a small sphere of it in water has no strong, clear peak between 0.5 and 5 eV, but rises to 61 μm² per μm³ by 5 eV. The sphere's plasmon needs ε₁ near −3.5 and a small ε₂.", "From 5.33 eV to 6.51 eV, ε₁ is negative for one polarisation and positive for another, and that is the widest of several such stretches. But to count as hyperbolic it has to be larger in size than ε₂ in both, and no such range is 0.05 eV wide. Within that stretch it comes nearest at 6.18 eV, where ε is −0.74 + 5.0i across c and 0.94 + 6.1i along c.", "The remaining notes are on the crystal's structure and ground state.", "The crystal lies 13 meV per atom above another structure of this formula, one built by analogy with a form of NbRhP, in space group Pnma."]}, "run_times": {"this_property": ["r²SCAN single point with independent-particle optics (6 atoms, 640 k-points, 320-point k-mesh for the optics, 90 bands, k·p interpolation between the k-points): 32 s on 4 vCPUs (AMD EPYC)."]}}